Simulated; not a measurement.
{"formula": "Ca3Ga3Ge3O14", "space_group": "P321", "property": "surface energy and work function", "of": {"face": "(1 0 -1 0)", "termination": "O, with Ca at 0.82 Å beneath it as cut"}, "method": {"name": "r²SCAN on a slab", "program": "dft", "known_error": "In our r²SCAN tests on four faces of Fe and Ni, work functions were 0.25 to 1.0 eV too low, and Fe's mean surface energy matched measurement; other magnets' are untested."}, "notes": ["The slab was started in the crystal's magnetic order, and no other was tried at the face.", "The surface stress is rough: in our test on one face of a metal, it went from 0.8 to 1.9 N/m with the mesh and the thickness.", "The cut isn't flat, but goes round some atoms.", "The cut breaks 14.8 Ca–O (2.40 to 2.84 Å) and 4.9 Ga–O (1.87 Å) bonds per nm², for the two new faces together.", "The slab is bare and stoichiometric. A learned potential (PET-OMat) chose its cut and starting positions, from which r²SCAN relaxed it, with its middle held. A reconstruction may have been missed, and no other thickness was tried.", "The remaining notes are on the crystal's structure and ground state.", "Without a U, r²SCAN can turn an insulating oxide or halide with moments into a metal.", "r²SCAN can give a metal moments that are too large, or that the real one lacks, and can choose the wrong order."], "caution": "The crystal's structure or ground state is in some doubt; see the notes after the results.", "values": {"surface_energy_J_per_m2": 0.88, "work_function_eV": 6.75, "tensile_surface_stress_averaged_over_directions_N_per_m": -1.0, "outer_atoms_move_out_from_slab_middle_A": {"O": -0.12}}, "structure": {"cell": {"a": 8.138, "c": 4.973}, "sites": [["Ca", "3e", 0.4197, 0, 0], ["Ga", "3f", 0.7572, 0, 0.5], ["Ge", "1a", 0, 0, 0], ["Ge", "2d", "1/3", "2/3", 0.4568], ["O", "2d", "1/3", "2/3", 0.802], ["O", "6g", 0.0782, 0.2138, 0.7708], ["O", "6g", 0.1476, 0.6839, 0.3026]], "relaxed_in": "r²SCAN", "starting_structure": "a calculated one from the Materials Project", "slab": {"atoms": 46, "thickness_A": 14.1, "surface_cell": {"a": 4.97, "b": 8.14, "gamma": 90.0}}}, "ground_state": {"method": "r²SCAN", "program": "dft", "energy_above_hull_meV_per_atom": 97, "magnetic_order": "ferromagnetic"}, "notes_on_the_results": {"notes": ["The remaining notes are on the crystal's structure and ground state.", "The ground state's Fermi level lies about 0.2 eV below a gap of about 3.9 eV, with 1 hole between them for every 23 atoms. A functional without exact exchange, or a high symmetry, can spread out a carrier that the real crystal traps."]}, "run_times": {"this_property": ["The learned potential PET-OMat, first guess at the structure, which DFT may not use (23 atoms): 15 s on 4 vCPUs (AMD EPYC).", "The learned potential PET-OMat, screening and relaxations of candidate slabs, 5 runs: from 2.1 min (at most 96 atoms, 1 face) to 8.1 min (at most 96 atoms, 9 faces) on 16 vCPUs (AMD EPYC), summing to 22 min.", "r²SCAN relaxation in a fixed cell, 4 runs (spin-polarised, cell with vacuum): from 1.7 min (46 atoms, 40 k-points, 6 steps) to 25 min (69 atoms, 20 k-points, 15 steps) on 16 vCPUs, summing to 53 min.", "r²SCAN single point, 7 runs (spin-polarised): from 65 s (23 atoms, 704 k-points) to 12 min (69 atoms, 42 k-points, cell with vacuum) on 16 vCPUs, summing to 45 min.", "r²SCAN single point with band energies, 2 runs (69 atoms, 42 k-points, bands at 17 k-points, spin-polarised, cell with vacuum): 4.6 to 20 min each on 16 vCPUs.", "Together these used 38 vCPU-hours.", "These runs were for 4 cuts of its faces together."]}}